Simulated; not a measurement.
{"formula": "SmTaO4", "space_group": "P2/c", "property": "phonon spectrum", "method": {"name": "harmonic phonons by finite displacements in r²SCAN", "program": "Our DFT code for the forces and phonopy 4.13 for the interpolation, with our own scripts for the force constants and sums", "known_error": "In our tests of r²SCAN on insulators without moments, the highest optical frequency at Γ, without any longitudinal shift, was typically 1.3% from the measured one (91 crystals) and the entropy at 298 K 1.2% (62), with nine in ten within about 6 and 4%, but one soft polar mode was 30% too low."}, "notes": ["The force constants are from frozen waves at 8 distinct wavevectors, on a superlattice that is at least 10 Å across.", "The LO–TO splitting is from Born charges and ε∞ found by perturbation theory in our DFT code with r²SCAN.", "The optical frequencies at Γ are without the shift of the longitudinal modes.", "The sums over the modes are given whether or not the crystal survives to each temperature, and leave out anharmonicity and thermal expansion.", "The sums also lack the part of the 4f electrons that are held in the core.", "An instability between the calculated wavevectors could be missed, as could a weak one to a uniform strain.", "The Debye temperature is that of a Debye spectrum with the same mean frequency, and can lie far from the usual one, which rests on the sound waves.", "The dispersion's lines are in the reciprocal axes of the conventional cell, and run from Γ up to the wave that doubles the primitive cell. A point with * is interpolated, which is least sure for the lowest branches, and can make a real mode imaginary. At ζ = 0 the longitudinal modes have their shift for that direction.", "Wavevectors q are in the reciprocal axes of the conventional cell.", "Our tests of these vibrations against measurement had no crystal with a partly filled 4f shell in the core.", "The values leave out spin–orbit coupling.", "The remaining notes are on the crystal's structure and ground state.", "Sm is calculated as trivalent, with its 4f electrons held in the core, so their moment and levels are left out. Its PAW file is pslibrary's, regenerated with an added f projector that was set by agreement with VASP.", "Sm's empty 4f level may really lie below the conduction band, and narrow the gap.", "The gap in r²SCAN is usually too narrow, unless a real 4f level lies inside it.", "The ground state's values with spin–orbit coupling are our DFT code's without it, plus the changes that VASP finds in r²SCAN, since our DFT code can't add it with our PAW files that hold 4f electrons in the core."], "values": {"has_imaginary_modes": false, "highest_frequency_cm-1": 830, "optical_frequencies_at_gamma_cm-1": [109, 117, 127, 147, 148, 150, 172, 173, 184, 202, 236, 260, 273, 274, 275, 298, 324, 339, 379, 409, 412, 414, 498, 502, 525, 534, 605, 645, 653, 653, 677, 792, 810], "highest_longitudinal_frequency_at_gamma_cm-1": 830, "frequencies_at_zone_boundary_cm-1": {"q = (0, 1/2, 0)": [68, 74, 85, 106, 107, 140, 146, 158, 160, 168, 169, 177, 230, 253, 263, 276, 290, 291, 325, 328, 336, 350, 436, 440, 451, 488, 491, 518, 523, 640, 658, 676, 676, 679, 820, 824], "q = (0, 0, 1/2)": [73, 73, 97, 97, 131, 131, 156, 156, 166, 166, 191, 191, 229, 229, 263, 263, 289, 289, 338, 338, 345, 345, 390, 390, 478, 478, 509, 509, 604, 604, 650, 650, 715, 715, 800, 800], "q = (1/2, 0, 0)": [76, 83, 93, 95, 128, 132, 154, 165, 166, 168, 180, 184, 228, 233, 251, 260, 262, 270, 336, 343, 362, 387, 407, 428, 470, 471, 495, 515, 578, 609, 617, 636, 656, 800, 810, 819], "q = (1/2, 1/2, 0)": [79, 90, 103, 112, 115, 136, 154, 158, 159, 165, 184, 189, 234, 242, 260, 266, 293, 314, 319, 341, 384, 387, 412, 432, 441, 451, 501, 510, 618, 619, 622, 622, 646, 769, 789, 818], "q = (1/2, 1/2, 1/2)": [86, 86, 98, 98, 111, 111, 127, 127, 195, 195, 200, 200, 249, 249, 258, 258, 302, 302, 343, 343, 373, 373, 427, 427, 453, 453, 502, 502, 594, 594, 634, 634, 705, 705, 802, 802], "q = (1/2, 0, 1/2)": [87, 87, 105, 105, 127, 127, 138, 138, 183, 183, 190, 190, 237, 237, 267, 267, 300, 300, 336, 336, 358, 358, 397, 397, 468, 468, 512, 512, 587, 587, 628, 628, 724, 724, 805, 805], "q = (0, 1/2, 1/2)": [102, 102, 106, 106, 135, 135, 143, 143, 170, 170, 186, 186, 242, 242, 274, 274, 307, 307, 318, 318, 364, 364, 429, 429, 451, 451, 496, 496, 565, 565, 646, 646, 713, 713, 818, 818]}, "dispersion_cm-1": {"(ζ, 0, 0)": {"ζ = 0": [0, 0, 0, 109, 117, 127, 147, 148, 150, 173, 184, 189, 236, 236, 260, 273, 274, 275, 324, 339, 362, 379, 411, 412, 414, 498, 502, 534, 558, 605, 645, 653, 677, 792, 810, 811], "ζ = 1/4*": [43, 45, 94, 114, 117, 128, 131, 150, 157, 177, 180, 194, 232, 233, 263, 268, 268, 272, 320, 347, 362, 383, 409, 422, 431, 496, 499, 523, 567, 607, 633, 646, 664, 802, 804, 816], "ζ = 1/2": [76, 83, 93, 95, 128, 132, 154, 165, 166, 168, 180, 184, 228, 233, 251, 260, 262, 270, 336, 343, 362, 387, 407, 428, 470, 471, 495, 515, 578, 609, 617, 636, 656, 800, 810, 819]}, "(0, ζ, 0)": {"ζ = 0": [0, 0, 0, 109, 117, 127, 148, 150, 154, 172, 173, 184, 202, 236, 273, 274, 275, 282, 298, 326, 339, 409, 412, 414, 468, 498, 502, 525, 540, 645, 653, 653, 677, 702, 810, 830], "ζ = 1/4*": [40, 45, 71, 101, 124, 124, 146, 152, 160, 165, 179, 181, 218, 243, 272, 276, 277, 284, 309, 327, 336, 380, 420, 430, 463, 494, 504, 521, 525, 642, 656, 662, 676, 694, 814, 828], "ζ = 1/2": [68, 74, 85, 106, 107, 140, 146, 158, 160, 168, 169, 177, 230, 253, 263, 276, 290, 291, 325, 328, 336, 350, 436, 440, 451, 488, 491, 518, 523, 640, 658, 676, 676, 679, 820, 824]}, "(0, 0, ζ)": {"ζ = 0": [0, 0, 0, 109, 117, 127, 147, 150, 154, 173, 176, 184, 203, 236, 260, 273, 274, 275, 324, 339, 339, 379, 412, 414, 462, 498, 502, 534, 600, 605, 645, 653, 677, 741, 792, 810], "ζ = 1/4*": [44, 47, 89, 112, 116, 123, 138, 144, 167, 178, 183, 187, 214, 243, 249, 273, 274, 302, 309, 340, 348, 363, 400, 404, 468, 494, 505, 519, 600, 606, 647, 652, 690, 735, 794, 807], "ζ = 1/2": [73, 73, 97, 97, 131, 131, 156, 156, 166, 166, 191, 191, 229, 229, 263, 263, 289, 289, 338, 338, 345, 345, 390, 390, 478, 478, 509, 509, 604, 604, 650, 650, 715, 715, 800, 800]}}, "density_of_states": {"bin_width_cm-1": 50, "percent_of_modes": [1, 6, 14, 12, 5, 10, 8, 6, 6, 6, 5, 3, 7, 4, 2, 2, 5]}, "mean_frequency_cm-1": 357, "mean_frequency_by_element_cm-1": {"Sm": 146, "Ta": 186, "O": 453}, "debye_temperature_of_the_mean_frequency_K": 686, "widest_gap_cm-1": 0, "zero_point_energy_meV_per_atom": 66.5, "vibrational_free_energy_meV_per_atom": {"50 K": 66, "100 K": 65, "200 K": 55, "298 K": 38, "600 K": -50, "1000 K": -223}, "vibrational_entropy_J_per_K_mol_atoms": {"50 K": 1.3, "100 K": 5.2, "200 K": 13.3, "298 K": 20.1, "600 K": 35.1, "1000 K": 47.2}, "isochoric_heat_capacity_J_per_K_mol_atoms": {"50 K": 3.2, "100 K": 8.3, "200 K": 15.3, "298 K": 19.0, "600 K": 23.1, "1000 K": 24.2}, "isochoric_specific_heat_at_298_K_J_per_g_K": 0.289, "mean_on_site_force_constant_N_per_m": {"Sm": 227, "Ta": 588, "O": 228}, "rms_displacement_along_one_axis_at_298_K_Å": {"Sm": 0.062, "Ta": 0.056, "O": 0.077}, "rms_displacement_along_one_axis_at_0_K_Å": {"Sm": 0.03, "Ta": 0.027, "O": 0.054}, "rms_displacement_by_axis_at_298_K_Å": {"Sm": {"a": 0.061, "b": 0.062, "c": 0.061}, "Ta": {"a": 0.057, "b": 0.059, "c": 0.052}, "O": {"a": 0.076, "b": 0.077, "c": 0.078}}}, "structure": {"cell": {"a": 5.195, "b": 5.54, "c": 5.388, "beta": 96.7}, "sites": [["Sm", "2e", 0, 0.2355, 0.25], ["Ta", "2f", 0.5, 0.6905, 0.25], ["O", "4g", 0.255, 0.089, 0.6063], ["O", "4g", 0.2721, 0.4383, 0.99]], "relaxed_in": "r²SCAN", "starting_structure": "a calculated one from the Materials Project"}, "ground_state": {"method": "r²SCAN", "program": "our DFT code", "energy_above_hull_meV_per_atom": 0, "magnetic_order_without_4f_moments": "none"}, "notes_on_the_results": {"notes": ["The zone's boundary is listed only where a wave doubles the cell. The softest mode there has 49% of its kinetic energy on Ta and 44% on Sm.", "The spectrum has no gap wider than 6 cm⁻¹."]}, "run_times": {"this_property": ["Our DFT code, r²SCAN single point, 85 runs: from 12 s (12 atoms, 64 k-points) to 42 s (24 atoms, 32 k-points) on 4 vCPUs, summing to 39 min.", "Our DFT code, r²SCAN DFPT permittivity and Born charges with their ground state (12 atoms, 60 k-points, 96-point k-mesh for the field's response in a reduced basis, 192-point k-mesh for the sum of the electric susceptibility): 87 s on 16 vCPUs (AMD EPYC).", "phonopy, phonon spectrum and thermal properties from given force constants (12 atoms): 4 s on 4 vCPUs (AMD EPYC).", "phonopy, phonon density of states from given force constants (12 atoms): 3 s on 4 vCPUs (AMD EPYC).", "phonopy, phonon dispersion from given force constants (12 atoms): 2 s on 4 vCPUs (AMD EPYC).", "Together these used 3.0 vCPU-hours."]}}